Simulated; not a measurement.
{"formula": "SrGa4Te7", "space_group": "Pmn2_1", "property": "electric field gradients and quadrupole couplings", "method": {"name": "r²SCAN+rVV10", "program": "dft", "known_error": "In our tests on 74 crystals, 83 quadrupole couplings of various elements lay typically 10% from the measured ones, and within 25% four times in five, though small ones can be far off."}, "notes": ["The gradients are for atoms at rest. Vzz is the tensor's principal value of largest size. A coupling is the size of eQVzz/h, for the isotope's tabulated quadrupole moment Q (Stone, IAEA, INDC(NDS)-0833, 2021). A site's number counts its element's sites in the structure's order.", "Spin–orbit coupling is left out, which can move the gradients at and beside Te. In our tests it moved some heavy elements' by next to nothing, and Bi's in Bi₂Se₃ by over half.", "The remaining notes are on the crystal's structure and ground state.", "The gap in r²SCAN+rVV10 is typically 20 to 30% too narrow, by our tests.", "With spin–orbit coupling a gap in r²SCAN+rVV10 is usually too narrow, so it needn't be nearer the real one than the gap without."], "caution": "The crystal's structure or ground state is in some doubt; see the notes after the results.", "structure": {"cell": {"a": 16.67, "b": 7.031, "c": 6.813}, "sites": [["Sr", "2a", 0, 0.1027, 0], ["Ga", "4b", 0.1224, 0.6558, 0.2625], ["Ga", "4b", 0.2502, 0.8311, 0.7729], ["Te", "2a", 0, 0.8406, 0.4113], ["Te", "4b", 0.1118, 0.6997, 0.883], ["Te", "4b", 0.1126, 0.3046, 0.3808], ["Te", "4b", 0.2398, 0.1925, 0.882]], "relaxed_in": "r²SCAN+rVV10", "starting_structure": "a guess, made by putting other elements into a known structure and scaling its cell"}, "values": {"sites": {"Sr": {"Vzz_1e21_V_per_m2": -3.55, "asymmetry": 0.57, "isotope": "87Sr", "quadrupole_coupling_size_MHz": 26.2, "highest_NQR_line_MHz": 4.24}, "Ga1": {"Vzz_1e21_V_per_m2": 2.85, "asymmetry": 0.68, "Vzz_axis": "towards a neighbouring Te", "isotope": "69Ga", "quadrupole_coupling_size_MHz": 11.8, "highest_NQR_line_MHz": 6.33}, "Ga2": {"Vzz_1e21_V_per_m2": -4.09, "asymmetry": 0.32, "Vzz_axis": "at 25° to its shortest bond (to Te)", "isotope": "69Ga", "quadrupole_coupling_size_MHz": 16.9, "highest_NQR_line_MHz": 8.61}, "Te1": {"Vzz_1e21_V_per_m2": -39.2, "asymmetry": 0.63}, "Te2": {"Vzz_1e21_V_per_m2": -37.8, "asymmetry": 0.6}, "Te3": {"Vzz_1e21_V_per_m2": -38.7, "asymmetry": 0.49}, "Te4": {"Vzz_1e21_V_per_m2": -21.8, "asymmetry": 0.13}}}, "ground_state": {"method": "r²SCAN+rVV10", "program": "dft", "energy_above_hull_meV_per_atom": 52, "magnetic_order": "none"}, "notes_on_the_results": {"notes": ["By Löwdin's projections, Ga1's p orbital along the axis of Vzz holds 0.62 electrons, and the two across it 0.66 each on average; Ga2's p orbital along the axis of Vzz holds 0.68 electrons, and the two across it 0.62 each on average. These counts move charge from anions to cations, so they compare only between sites with like neighbours, and to about 0.03 electron. In our tests an imbalance of under 0.2 electron followed the gradient poorly.", "The remaining notes are on the crystal's structure and ground state.", "The ground state's band edges weren't searched for again with spin–orbit coupling, so its gap with that may be too wide."]}, "run_times": {"this_property": ["r²SCAN+rVV10 single point with electric field gradients (24 atoms, 60 k-points): 52 s on 16 vCPUs (AMD EPYC).", "r²SCAN+rVV10 single point (24 atoms, 60 k-points): 71 s on 16 vCPUs (Intel Xeon).", "Together these used 33 vCPU-minutes."]}}